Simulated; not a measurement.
{"formula": "Bi12SnO20", "space_group": "I23", "property": "point defect", "of": {"defect": "Sn on Bi's site"}, "method": {"name": "r²SCAN supercell at one k-point, searched from several starting structures in PBEsol, relaxed in VASP, given its energies by single points in our DFT code, corrected for its size, and set against HSE06's band edges", "program": "VASP 6.6.1 for the supercells' structures, with our DFT code for their energies, our DFT code for the band edges and the permittivity, and pydefect 0.10.1 for the correction", "known_error": "This sort of defect wasn't checked systematically, but donors' levels deeper than 0.1 eV were 0.4 eV from measured ones on average, and anion vacancies' 0.6 eV; formation energies were 0.5 eV off for Schottky and Frenkel pairs, nearly all in halides, and a like calculation of neutral oxygen vacancies was 0.8 eV off. All those tests but the oxygen vacancies' had VASP's energies for the supercells, and not our DFT code's. The cells weren't relaxed again in our DFT code, which would usually change the energies only slightly. A capture's relaxation and emission peak are more sensitive to that."}, "notes": ["Charges from +1 to −1 were calculated, in a supercell of 66 atoms whose images lie 10.3 Å apart. There, at one mean-value k-point, away from Γ, VASP relaxed seven defect structures with PBEsol, and then, with r²SCAN, the best at each charge that the defect held. A relaxation stops, often at its first step in the second functional, once it is predicted to gain under 4 meV more in the first or 8 meV in the second, and that gain is counted. One that runs out of steps may have up to 50 meV left. The size correction (after Kumagai and Oba) uses a static permittivity of 39.", "Only the nearest neighbours are listed, so longer bonds may be left out. In such a compound of Bi, HSE06's gap may be too wide as well as too narrow, and the levels' depths err with it. The edges' error also passes into the formation energies of charged states, and of those with a shallow or localised carrier.", "The remaining notes are on the crystal's structure and ground state.", "With spin–orbit coupling a gap in r²SCAN is usually too narrow, so it needn't be nearer the real one than the gap without."], "caution": "The crystal's structure or ground state is in some doubt; see the notes after the results.", "values": {"host_band_gap_eV": 3.52, "stable_charges": [1, -1], "transition_levels": [{"charges": "+1/-1", "above_valence_band_eV": 2.17, "below_conduction_band_eV": 1.35}], "formation_energy_with_fermi_level_at_valence_band_top_eV": {"+1": -0.62, "0": 1.85, "-1": 3.71}, "formation_energy_with_fermi_level_in_mid_gap_eV": 1.13, "growth_for_these_energies": {"favours_the_defect": "most", "chemical_potentials_from_elements_at_0_K_eV": {"Sn": -1.5, "Bi": 0.0}, "in_equilibrium_with": ["the phases into which the crystal would decompose, in its place", "elemental Bi", "solid Bi₂Sn₂O₇ from OQMD"]}, "opposite_growth": {"chemical_potentials_from_elements_at_0_K_eV": {"Sn": -3.58, "Bi": -1.56}, "in_equilibrium_with": ["the phases into which the crystal would decompose, in its place", "O₂ gas at 1000 K and 1 bar", "solid Bi₂O₃ from the Materials Project"], "adds_to_formation_energy_eV": 0.52}, "capture_of_a_carrier": {"charge_before": -1, "captures": "hole", "zero_phonon_line_eV": 1.86, "relaxation_energy_eV": 0.93, "mean_phonon_energy_meV": 39, "huang_rhys_factor": 23.9, "classical_barrier_to_nonradiative_capture_eV": 0.23, "emission_peak_if_radiative_eV": 0.93, "emission_width_at_300_K_eV": 0.56}}, "structure": {"cell": {"a": 10.26}, "sites": [["Bi", "24f", 0.0153, 0.1767, 0.3198], ["Sn", "2a", 0, 0, 0], ["O", "8c", 0.1888, 0.1888, 0.1888], ["O", "8c", 0.3894, 0.3894, 0.3894], ["O", "24f", 0.0119, 0.3661, 0.7455]], "relaxed_in": "r²SCAN", "starting_structure": "a calculated one from the Materials Cloud three-dimensional crystals database, as copied in the data set Massive Atomic Diversity"}, "ground_state": {"method": "r²SCAN", "program": "our DFT code", "energy_above_hull_meV_per_atom": 16, "magnetic_order": "none"}, "notes_on_the_results": {"notes": ["Aligned by the mean electrostatic potential, HSE06's valence-band top lies 0.50 eV below r²SCAN's, and its conduction-band bottom 0.20 eV above r²SCAN's, whose gap is 2.82 eV with the supercell's settings. These values leave out spin–orbit coupling, which narrows the ground state's gap by 0.28 eV. Unless it is said below, a deep level stays put while those edges move, so its depth changes by that edge's shift.", "The formation energies and levels are from single points in our DFT code with r²SCAN, at the same k-point, on the structures that VASP relaxed: the perfect cell's and the defect's at charges of +1, 0 and −1. The elements' energies are our DFT code's too, as the chemical potentials are. The structures, the spins, the orbitals that decide which states count and the relaxation that follows a capture are VASP's. So are r²SCAN's own gap and band edges above, and the energy by which the perfect crystal traps a carrier, which therefore compares only roughly with the energies here.", "The level (+1/−1) takes more than one electron at once (negative U), and there the charge 0 lies 0.31 eV higher.", "At a charge of −1, it has 3 O at 2.08 to 2.20 Å, where Bi had 3 O at 2.07 to 2.23 Å. At a charge of +1, it has 5 O at 1.97 to 2.12 Å, where Bi had 3 O at 2.07 to 2.23 Å, and one O atom has moved 0.9 Å towards the defect's site.", "These energies put the crystal 16 meV per atom above its competing phases of other formulas, which is within the functional's error, so it is taken as level with them, which narrows the chemical potentials' range or fixes them.", "At a charge of −1 the defect can capture a hole from the valence-band top, which frees 1.86 eV. The atoms then move, by 4.7 amu^½ Å in mass-weighted distance, and give 0.93 eV to phonons, so the emission peaks at 0.93 eV. Of that relaxation, 0.27 eV is the correction for the cell's size, mostly for the ions' polarisation beyond it. The motion and its forces are only those within the cell. By the forces that set off that motion, the phonons' mean energy is 39 meV, and so the Huang–Rhys factor is 24. That makes the band 0.45 eV wide at half its height in the cold, and 0.56 eV at 300 K. The two states' parabolas cross 0.23 eV up, which is the classical barrier to capture without light. Any error in HSE06's gap passes into these energies. This capture is at the level (0/−1), 1.86 eV above the valence-band top and 1.66 eV below the conduction-band bottom. That isn't among the levels above, since the state at a charge of 0 misses being stable by 0.31 eV where it comes nearest. In that state, with one unpaired electron and 41% of the atoms' spin on one Sn, it has 4 O at 2.00 to 2.33 Å, where Bi had 3 O at 2.07 to 2.23 Å. Stiff modes rule the phonons' mean energy, so the Huang–Rhys factor is a lower bound. The hole is taken from its band's edge, though by this method it first traps itself in this crystal, by perhaps 0.27 eV, which would lower the zero-phonon line by as much. In our tests in GaN, this method's emission peaks were 0.15 to 0.9 eV too low.", "O₂ is taken as no richer than at 1000 K and 1 bar, and all else is at 0 K. With the Fermi level less than 0.62 eV above the valence-band top its energy is below zero, so it would form until it had pushed the Fermi level back.", "The remaining notes are on the crystal's structure and ground state.", "The ground state's band edges weren't searched for again with spin–orbit coupling, so its gap with that may be too wide.", "Without spin–orbit coupling, a wide gap in r²SCAN of an oxide of Bi is typically within about 10% of the measured edge of absorption."]}, "run_times": {"this_property": ["Our DFT code, r²SCAN single point (33 atoms, 5×5×5 k-mesh): 16 s on 16 vCPUs (AMD EPYC).", "Our DFT code, r²SCAN single point, 4 runs (66 atoms, 1 k-point): from 25 s to 2.4 min (spin-polarised) on 4 vCPUs (Intel Xeon), summing to 5.3 min.", "Our DFT code, HSE06 single point with band energies (33 atoms, 3×3×3 k-mesh, bands at 1 k-point): 96 s on 16 vCPUs (AMD EPYC).", "Our DFT code, r²SCAN single point with band energies (33 atoms, 32 k-points, bands at 4 k-points): 24 s on 4 vCPUs (AMD EPYC).", "Our DFT code, r²SCAN DFPT Γ-point phonons, permittivity and Born charges with their ground state (33 atoms, 3×3×3 k-mesh, further k-points of its own for the field's response): 2.4 min on 16 vCPUs (AMD EPYC).", "pydefect, finite-size charge corrections, 7 runs: 2 to 3 s each on 4 vCPUs, summing to 18 s.", "Its runs, timed or not, include those on the perfect crystal, and any on an element, but not those behind its hull of competing phases."]}}